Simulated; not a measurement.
{"step": "MoO(H2O)(NH)* → MoO(NH)* + H2O*", "face": "β-Mo₂N(001)", "about": "Part of a network of reactions for the thermal atomic layer deposition of Mo2N on itself. The slab was cut from the crystal at rev-vdW-DF2's lattice (a = 4.244, c = 7.987 Å), and is 10.3 Å thick, with its lowest 67% of atoms held and Mo and N outermost. In rev-vdW-DF2 it had the lowest surface energy of 12 endings with the film's own formula, of 8 low-index faces that aren't polar, each in its smallest cell. In rev-vdW-DF2's tests of this slab with Cl, CO and an adatom, a finer k-mesh than the energies' moved an energy of adsorption by up to 0.03 eV (1.3%), a wider cell (where the site was the same) by 0.01 eV (0.4%), and more held layers by 0.01 eV (0.6%), where the percentages are of those energies' mean size. In rev-vdW-DF2 3.5% of the bulk crystal's phonon modes are imaginary, down to 125i cm⁻¹, so it may distort, though this slab didn't. By that functional's static energies this ending would take up more N wherever the film is stable, so a lone fragment here binds to a face that would probably be partly covered. Vibrations are taken on a rigid slab, so by the reduced mass the stretch of a bond to one of its N, other than H's, can be a quarter or more too low. The film is taken to be this form of the crystal, though it may grow in another, or be amorphous.", "method": "Plane-wave PAW DFT in our DFT code. rev-vdW-DF2 made the structures and vibrations, from starts that learned potentials proposed, and r²SCAN+rVV10, optB88-vdW and RPBE are single points on those structures. optB88-vdW is close kin to rev-vdW-DF2, so their agreement shows little, and RPBE has no dispersion, so it binds large fragments too weakly. A star marks what is adsorbed. Each fragment is alone in its cell on a clean face, where a film that grows is crowded and rough. Energies are electronic, with no zero-point energy unless they say so. The slab is Mo72N36, with its lowest 72 atoms held, in a cell of 1.08 nm² by 27.5 Å, with a dipole correction. Its k-mesh is 2×2 shifted for structures and 3×3 shifted for energies, which are extrapolated from a Gaussian smearing of 0.2 eV. Each energy had a search for lower electronic states. rev-vdW-DF2's also tested for a magnet, and the other methods have spin only where it found one. Wavenumbers are with the slab held still, so by the reduced mass the stretch of a bond to one of its atoms is too low, by up to about half where that atom is much the lighter. Reactants and products are each at their lowest found, and apart, from runs that aren't among those timed here. Atoms count as bonded within 1.22 times the sum of their covalent radii plus 0.1 Å, and hollows of different stacking aren't told apart.", "search": "The learned potential PET-MAD began 18 scans and 40 guesses with the bonds half made, and refined the lowest, which it also tried at 24 other places. Another learned potential climbed from 32 copies of the lowest tops. DFT tried 3 of the lowest paths, and a lower one may exist. Moves between sites and conformers are taken to be faster than the step. One calculator jumped between all these structures, which is the likely cause of any warning on its trajectory's energy.", "known_errors": ["Against 15 barriers of small molecules on Ru, Rh, Ir and NiAl, derived from measurements (three are those of functionals that match molecular beams, one of them RPBE), the mean absolute error was 0.41 eV (46% of the mean size) in rev-vdW-DF2, 0.50 (55%) in r²SCAN+rVV10, 0.35 (39%) in optB88-vdW and 0.16 (18%) in RPBE. On average rev-vdW-DF2 put the 7 from the gas 0.56 eV (77%) too low, the 5 splittings on the surface 0.29 eV (31%) too low and the 3 recombinations 0.28 eV (22%) too high. In rev-vdW-DF2, 29 differences between them of over 0.2 eV (0.87 on average) were 58% off, and 86% had the right sign. So rev-vdW-DF2 missed our pass mark (0.2 eV and 25%, with differences under 50% off and 85% right in sign). RPBE met it. Trends between faces are barely tested. No measured case had a halogen, a precursor or a large ligand, or was on Mo or a silicide.", "In all 26 whole reactions that were checked against tabulated enthalpies (of metal halides, carbonyls and RuO₄), all four methods put the way from the gaseous precursor to the film too far uphill, by a mean 1.6 to 1.9 eV a molecule (47% to 57% of the mean size). Their spread doesn't show this error, and how it's shared among the steps is unknown.", "A random 162 steps were searched again on PET-MAD alone, about three times as hard and from another seed. In rev-vdW-DF2 its top was over 0.1 eV lower (about 14% of a typical barrier) in 24, and that much higher in 11. Only 10 of the lower ones were converged saddles that lead to the products, and those were at most 0.5 eV lower.", "As a test of the program alone, VASP made r²SCAN+rVV10 single points on the same structures for 1099 steps of smaller fragments without spin. Its barriers differed from our DFT code's by a mean 0.004 eV (0.6% of their mean size), and by at most 0.03."], "outcome": "The top is a saddle that was converged on DFT's forces, with a negative curvature along its mode. DFT relaxations from its two sides gave the structures before and after it. Those could stop at 0.05 eV/Å, so either may be a shelf and no true minimum.", "top_above_the_reactants_eV": {"r²SCAN+rVV10": 0.73, "optB88-vdW": 0.55, "RPBE": 0.45}, "reaction_energy_eV": {"rev-vdW-DF2": -0.05, "r²SCAN+rVV10": -0.01, "optB88-vdW": -0.06, "RPBE": 0.05, "range": "0.11 eV, of values near zero (0.05 eV without RPBE)", "signs": "differ, but only by RPBE's"}, "rates": {"about": "By transition-state theory, at kT/h over the highest in free energy of the top and the two sides, with no tunnelling, diffusion or count of equivalent paths. Where two fragments meet, a constant is per site, and is to be multiplied by both coverages. The adsorbate's atoms vibrate harmonically on a rigid slab, with imaginary modes and those under 50 cm⁻¹ raised to that, which understates the entropy of what is loosely bound.", "°C": [200, 300, 400], "forward": {"rev-vdW-DF2_zero_point_change_to_the_top_eV": -0.04, "rev-vdW-DF2_prefactor_over_the_top_at_300_°C_per_s": "2.5e+13", "log10_rate_constant_per_s": {"rev-vdW-DF2": [7.1, 8.2, 9.0], "r²SCAN+rVV10": [6.0, 7.3, 8.3], "optB88-vdW": [7.9, 8.9, 9.6], "RPBE": [9.0, 9.8, 10.4], "range": [3.0, 2.5, 2.1], "range_without_RPBE": [1.9, 1.6, 1.3]}}, "backward": {"rev-vdW-DF2_zero_point_change_to_the_top_eV": -0.02, "rev-vdW-DF2_prefactor_over_the_top_at_300_°C_per_s": "1.4e+13", "log10_rate_constant_per_s": {"rev-vdW-DF2": [6.1, 7.4, 8.3], "r²SCAN+rVV10": [5.4, 6.8, 7.8], "optB88-vdW": [6.9, 8.0, 8.8], "RPBE": [9.1, 9.8, 10.3], "range": [3.7, 3.0, 2.5], "range_without_RPBE": [1.5, 1.2, 1.0]}}}, "in_rev-vdW-DF2": {"apart": {"MoO(H2O)(NH)*": "Mo to 4 Mo; N to 1 Mo; O to 1 Mo", "MoO(NH)*": "Mo to 4 Mo; N to 1 Mo; O to 1 Mo", "H2O*": "O to 1 Mo"}, "along_the_path": {"before": {"eV_against_the_top_on_the_structures_mesh": -0.42, "parting_Mo1–O4_Å": 2.29, "bonded": "Mo to 4 Mo; N to 1 Mo; O to 1 Mo"}, "top": {"eV_against_the_top_on_the_structures_mesh": 0.0, "parting_Mo1–O4_Å": 3.16, "bonded": "Mo to 4 Mo; N to 1 Mo; O to 1 Mo"}, "after": {"parting_Mo1–O4_Å": 4.3, "bonded": "Mo to 4 Mo; N to 1 Mo; O to 1 Mo (×2)"}}, "at_the_top": {"bonds_to_the_slab_Å": {"Mo1–Mo(s)": [2.69, 2.69, 2.71, 2.74], "N2–Mo(s)": [2.08], "O7–Mo(s)": [2.02]}, "own_bonds_Å": {"Mo1–N2": 1.9, "N2–H3": 1.02, "O4–H5": 0.99, "O4–H6": 0.97, "Mo1–O7": 1.89}, "bader_charge_e": -0.91, "bader_charges_e": {"Mo1": 1.02, "N2": -1.21, "H3": 0.37, "O4": -1.15, "H5": 0.58, "H6": 0.54, "O7": -1.06}, "work_function_eV": {"clean": 4.15, "with_it": 4.0}, "d_band_centre_of_the_bonded_atoms_when_clean_eV": -0.3, "largest_move_of_a_slab_atom_Å": 0.17, "wavenumbers_cm-1": "63i 38 54 113 138 178 209 249 263 337 396 412 570 624 658 720 729 1582 3417 3428 3726", "structure_Å": "Mo1 0.00 0.00 1.57; N2 -1.33 1.31 1.92; H3 -1.89 1.79 2.63; O4 -0.65 -2.50 3.38; H5 0.22 -2.37 2.94; H6 -0.45 -2.56 4.33; O7 1.31 -1.33 1.84; Mo(s) -1.42 -1.39 -0.25; Mo(s) 1.40 1.41 -0.24; Mo(s) -1.47 1.48 -0.15; Mo(s) 1.50 -1.50 -0.17"}}, "run_times": ["a search for a fragment's poses with the learned potential PET-MAD (115 atoms): 1,104 s on 16 vCPUs (AMD EPYC).", "a search for a step's saddles with the learned potential PET-MAD (115 atoms): 3,005 s on 16 vCPUs (AMD EPYC).", "rev-vdW-DF2 search for a saddle and its ends in our DFT code, with the learned potential PET-MAD choosing the steps, 2 runs (115 atoms): 1,044 to 2,857 s each on 16 vCPUs (AMD EPYC, Intel Xeon).", "rev-vdW-DF2 relaxation of a slab in our DFT code (108 atoms): 56 s on 16 vCPUs (AMD EPYC).", "rev-vdW-DF2 single point on a slab in our DFT code, with a search for lower electronic states, 3 runs (108 to 115 atoms): 31 to 1,487 s each on 16 vCPUs (AMD EPYC, Intel Xeon).", "r²SCAN+rVV10 single point on a slab in our DFT code, with a search for lower electronic states, 2 runs (108 to 115 atoms): 227 to 237 s each on 16 vCPUs (AMD EPYC).", "optB88-vdW single point on a slab in our DFT code, with a search for lower electronic states, 2 runs (108 to 115 atoms): 95 to 243 s each on 16 vCPUs (AMD EPYC, Intel Xeon).", "RPBE single point on a slab in our DFT code, with a search for lower electronic states, 2 runs (108 to 115 atoms): 60 to 122 s each on 16 vCPUs (AMD EPYC, Intel Xeon).", "searches for saddles and their ends with a learned potential, and not DFT (115 atoms): 30 s on one shared H100.", "rev-vdW-DF2 force constants of an adsorbate by finite differences in our DFT code, 2 runs (115 atoms): 392 to 575 s each on 16 vCPUs (AMD EPYC)."]}